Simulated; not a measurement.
{"formula": "ThZr2F12", "space_group": "C2/m", "property": "electronic permittivity and Born charges", "method": {"name": "HSE06 perturbation theory, with the ions held, on the structure from r²SCAN", "program": "dft", "known_error": "In our tests of HSE06 on 19 crystals without moments, the electronic permittivity was typically 2% from the measured one, and at worst 35% too low."}, "notes": ["The indices and the reflectance, at normal incidence, hold well below the gap and above the vibrations, and the polarisability is by Clausius and Mossotti's relation. A single permittivity is a mean over directions, and the single index and the reflectance follow from the mean electronic permittivity. The principal indices are listed lowest first, and the birefringence is their spread.", "Tensors have x along a and y in the plane of a and b, and a Born tensor is that of the atom at its site's listed position, with a row for each direction of the field. An element's sites are numbered in the structure's order.", "The structure's stability wasn't tested in HSE06.", "The values leave out spin–orbit coupling.", "The remaining notes are on the crystal's structure and ground state.", "The gap of a halide in r²SCAN is typically 25 to 35% too narrow, by our tests."], "structure": {"cell": {"a": 12.583, "b": 10.548, "c": 7.878, "beta": 127.99}, "sites": [["Th", "4g", 0, 0.2216, 0], ["Zr", "4i", 0.189, 0, 0.5706], ["Zr", "4i", 0.3514, 0, 0.2266], ["F", "2a", 0, 0, 0], ["F", "2c", 0, 0, 0.5], ["F", "4h", 0, 0.3882, 0.5], ["F", "4i", 0.2226, 0, 0.8606], ["F", "4i", 0.2881, 0, 0.4286], ["F", "8j", 0.0668, 0.3734, 0.8659], ["F", "8j", 0.08, 0.139, 0.3365], ["F", "8j", 0.1834, 0.3515, 0.2802], ["F", "8j", 0.212, 0.1441, 0.1123]], "relaxed_in": "r²SCAN", "starting_structure": "a measured one from the Crystallography Open Database"}, "values": {"electronic_permittivity": 2.45, "refractive_index": 1.57, "principal_refractive_indices": [1.558, 1.562, 1.58], "birefringence": 0.022, "reflectance_below_the_gap": 0.049, "electronic_polarisability_Å3_per_formula_unit": 16.1, "electronic_permittivity_tensor": [[2.44, 0, 0.01], [0, 2.43, 0], [0.01, 0, 2.5]], "born_charges_e": [{"site": "Th", "mean": 5.78, "tensor": [[5.41, 0, 0.29], [0, 6.29, 0], [0.18, 0, 5.65]]}, {"site": "Zr1", "mean": 5.05, "tensor": [[5.0, 0, -0.07], [0, 4.69, 0], [0.03, 0, 5.46]]}, {"site": "Zr2", "mean": 5.09, "tensor": [[5.39, 0, -0.1], [0, 4.54, 0], [-0.06, 0, 5.33]]}, {"site": "F1", "mean": -1.35, "tensor": [[-0.68, 0, -0.06], [0, -2.64, 0], [-0.03, 0, -0.74]]}, {"site": "F2", "mean": -1.36, "tensor": [[-2.8, 0, -0.47], [0, -0.53, 0], [-0.34, 0, -0.75]]}, {"site": "F3", "mean": -1.19, "tensor": [[-0.8, 0, -0.43], [0, -0.87, 0], [-0.41, 0, -1.9]]}, {"site": "F4", "mean": -1.27, "tensor": [[-0.92, 0, 0.56], [0, -0.6, 0], [0.55, 0, -2.27]]}, {"site": "F5", "mean": -1.27, "tensor": [[-2.07, 0, 0.76], [0, -0.59, 0], [0.79, 0, -1.16]]}, {"site": "F6", "mean": -1.39, "tensor": [[-1.64, -1.0, 0.47], [-0.99, -1.62, 0.5], [0.42, 0.44, -0.9]]}, {"site": "F7", "mean": -1.34, "tensor": [[-0.7, -0.03, 0.09], [-0.06, -1.31, 0.89], [0.13, 0.92, -2.02]]}, {"site": "F8", "mean": -1.34, "tensor": [[-0.95, -0.55, -0.43], [-0.62, -1.67, -0.83], [-0.53, -0.87, -1.41]]}, {"site": "F9", "mean": -1.34, "tensor": [[-1.84, 0.84, -0.5], [0.8, -1.33, 0.4], [-0.47, 0.37, -0.85]]}]}, "ground_state": {"method": "r²SCAN", "program": "dft", "energy_above_hull_meV_per_atom": 1, "magnetic_order": "none"}, "run_times": {"this_property": ["HSE06 single point (30 atoms, 8 k-points): 16 s on 16 vCPUs (AMD EPYC).", "HSE06 DFPT permittivity and Born charges with their ground state (30 atoms, 8 k-points, further k-points of its own for the field's response): 2.3 min on 16 vCPUs (Intel Xeon).", "Together these used 41 vCPU-minutes."]}}